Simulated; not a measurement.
{"title": "Br* + H* → HBr(g), at the two atoms of the upper terrace's last dimer (Si–Br and Ge–H) on Si(001)-2×1 with rebonded SB steps", "sort": "recombinative desorption", "process": "epitaxy on Si from the vapour, or its doping, pretreatment or contamination", "equation": "Br* + H* → HBr(g)", "surface": "Si(001)-2×1 with rebonded SB steps: a strip of the top layer, three dimers long, that repeats every eight surface spacings. The steps cross its dimer rows, and the lower terrace's first atoms are bonded to their edges. It is clean but for the reacting site. The site is the two atoms of the upper terrace's last dimer (Si and Ge), of which the first bears Br and the second H. In the equation, * marks a group on the surface.", "series": [{"series": "recombinative desorption, as the reaction changes (crystal: Si; face: (001)-2×1 with rebonded SB steps; cover of the other sites: none; site: the two atoms of the upper terrace's last dimer; site's atoms: Si and Ge)", "what_changes": "the reaction", "here": "Br* + H* → HBr(g), at the two atoms of the upper terrace's last dimer (Si–Br and Ge–H)"}, {"series": "recombinative desorption, as the site changes (reaction: Br* + H* → HBr(g); crystal: Si; face: (001)-2×1 with rebonded SB steps; cover of the other sites: none; site's atoms: Si and Ge)", "what_changes": "the site", "here": "at the two atoms of the upper terrace's last dimer (Si–Br and Ge–H)"}, {"series": "recombinative desorption, as the site's atoms change (reaction: Br* + H* → HBr(g); crystal: Si; face: (001)-2×1 with rebonded SB steps; cover of the other sites: none; site: the two atoms of the upper terrace's last dimer)", "what_changes": "the site's atoms", "here": "at the two atoms of the upper terrace's last dimer (Si–Br and Ge–H)"}, {"series": "recombinative desorption, as the cover of the other sites changes (reaction: Br* + H* → HBr(g); crystal: Si; face: (001)-2×1 with rebonded SB steps; at the two atoms of the upper terrace's last dimer (Si–Br and Ge–H))", "what_changes": "the cover of the other sites", "here": "none"}], "method": {"slab": "The slab has 7 atomic layers, and was built at the bulk's r²SCAN+rVV10 lattice constants. Its lowest two layers are held, as is the underside's ending of H. The top's reconstruction and cover were chosen, and weren't tested against others. For this record DFT relaxed all but the 128 held atoms of the slab's 270 (GeSi₂₀₃H₆₅Br), in a periodic cell of 15.37 by 30.75 Å at 90° (4.73 nm²) that is 25 Å high.", "dft": "Plane-wave PAW DFT in our DFT code, with a cutoff of 510 eV (around which the plane waves fade out), the single k-point (0.25, 0.25), Gaussian smearing of 0.02 eV and a dipole correction. Each gas is one molecule in a box, at the same cutoff. Structures were converged on r²SCAN+rVV10's own forces, to 0.03 eV/Å unless a doubt says otherwise, by our optimiser, in which a learned potential only chooses the next point. Each energy is then a single point with a search for lower electronic states, magnetic ones included. The values in HSE06-D3(BJ), rev-vdW-DF2 and RPBE are such single points on r²SCAN+rVV10's structures, and not those methods' own minima or saddles. RPBE has no dispersion term, so can put a state that dispersion binds, as it does a large adsorbed molecule, far too high.", "search": "Paths were searched with the potential PET-MAD (PET-MAD-S 1.6, learned from r²SCAN without spin), with D3(BJ) added. From 3 choices of reacting atoms it relaxed 190 poses with the bonds half made, tried to climb from 4 of them to saddles, and drove the bonds from 20 other starts, and found 15 paths, repeats included. 2 of the lowest paths were then tried in DFT. The record gives one that runs downhill from the gas if there is one, and otherwise the lowest, preferring those without side reactions. A lower path, or another reaction altogether, may exist.", "zero_point_terms": "They are harmonic, from the vibrations of 8 atoms at and around the reacting bonds, with all the others held. Each is for r²SCAN+rVV10's own states, and needn't suit a method whose value is between others.", "warnings": "The optimiser's points go through the program's interface for dynamics, which can warn of a trajectory's energy whenever the search jumps to an unrelated structure. A real change of electronic state at a given structure shows against its single point, and is then listed as a doubt."}, "known_errors": ["This sort of step missed our check against measurements. Against 6 measured barriers to the desorption of H₂ from Si, Ge and diamond, and of HCl and HBr from Ge, with zero-point terms added and the lowest of our mechanisms for each, r²SCAN+rVV10 was off by 0.33 eV on average (15% of their mean size), and too high in 4. On the same structures the error was 0.34 eV (15%) in HSE06-D3(BJ), 0.43 eV (19%) in rev-vdW-DF2, 0.49 eV (21%) in RPBE. Of 8 differences over 0.3 eV between those cases, r²SCAN+rVV10 had the right sign in 8, and was off by 0.63 eV (39%) on average. Most of the references rest on desorption peaks with an assumed prefactor, and are uncertain by about 15%. The largest misses, on diamond, are each for one mechanism. ", "In 94 random steps of this kind, a second search with two to four times the tries found a path more than 0.1 eV lower, or one with no barrier, in 6, where barriers averaged 1.0 eV. Six slower ones hadn't ended, and neither search can find a mechanism that wasn't among its routes.", "On our structures, mostly of non-metals, VASP's single points repeated 133 of r²SCAN+rVV10's barriers to 0.008 eV on average (1% of their mean size), and 159 reaction energies to 0.012 eV (1%). A finer k-mesh moved such values by under 0.01 eV on average (under 1%), and by 0.17 eV at most.", "Energies are electronic ones, extrapolated to no smearing, with no zero-point, thermal or entropy terms and no spin–orbit coupling. They hold for this slab and coverage, and the slab's size wasn't varied for this case."], "doubts": ["Some of these results are doubtful; see the notes after them."], "reacting_bonds": {"site_and_mechanism": "the two groups join and leave", "bonds_to_form": ["Br270–H269"], "bonds_to_break": ["Ge4–H269"], "pairs_that_the_search_drew_together": ["Ge4–Br270"], "bonds_free_to_break_or_stay": ["Si3–Br270"]}, "outcome": "No saddle was found. The path rose to a shallow minimum 2.38 eV above its start. So as far as it was followed, the step needs only the rise to the products apart. The rest of the way to the gas wasn't calculated.", "values": [{"quantity": "rise with no saddle", "definition": "The energy of the products apart less that of the surface before the step. r²SCAN+rVV10 found no saddle on the way. The other methods didn't test for one.", "eV": {"r²SCAN+rVV10": 2.46, "HSE06-D3(BJ)": 2.48, "rev-vdW-DF2": 2.13, "RPBE": 1.84}, "agreement": "The slab's 3 methods with dispersion span 0.35 eV, or 14% of r²SCAN+rVV10's value.", "zero_point_term_to_add_eV": {"r²SCAN+rVV10": -0.08}}, {"quantity": "largest rise", "definition": "Each method's own largest rise from one state to a later one, between the reactants and the products, among the states that it calculated. In r²SCAN+rVV10 it's from the surface before the step to the products apart.", "eV": {"r²SCAN+rVV10": 2.46, "HSE06-D3(BJ)": 2.48, "rev-vdW-DF2": 2.13, "RPBE": 2.07}, "agreement": "The slab's 3 methods with dispersion span 0.35 eV, or 14% of r²SCAN+rVV10's value.", "zero_point_term_to_add_eV": {"r²SCAN+rVV10": -0.08}}, {"quantity": "reaction energy", "definition": "The energy of the products apart less that of the surface before the step. It's negative where the step releases energy. The surface after is the lowest of 3 relaxed forms.", "eV": {"r²SCAN+rVV10": 2.46, "HSE06-D3(BJ)": 2.48, "rev-vdW-DF2": 2.13, "RPBE": 1.84}, "agreement": "The slab's 3 methods with dispersion agree on the sign, and span 0.35 eV, or 14% of r²SCAN+rVV10's value. RPBE, without dispersion, has the same sign as r²SCAN+rVV10.", "zero_point_term_to_add_eV": {"r²SCAN+rVV10": -0.08}}, {"quantity": "reaction energy before anything leaves", "definition": "The energy of the path's end less that of the surface before the step.", "eV": {"r²SCAN+rVV10": 2.38, "HSE06-D3(BJ)": 2.37, "rev-vdW-DF2": 2.07, "RPBE": 2.07}, "agreement": "The slab's 3 methods with dispersion agree on the sign, and span 0.31 eV, or 13% of r²SCAN+rVV10's value. RPBE, without dispersion, has the same sign as r²SCAN+rVV10.", "zero_point_term_to_add_eV": {"r²SCAN+rVV10": -0.05}}, {"quantity": "desorption energy of what leaves", "definition": "The energy of the products apart less that of the path's end. It includes the surface's relaxation afterwards, and no barrier to it was searched for.", "eV": {"r²SCAN+rVV10": 0.08, "HSE06-D3(BJ)": 0.11, "rev-vdW-DF2": 0.07, "RPBE": -0.23}, "agreement": "The slab's 3 methods with dispersion agree on the sign, and span 0.04 eV. RPBE, without dispersion, has the opposite sign to r²SCAN+rVV10.", "zero_point_term_to_add_eV": {"r²SCAN+rVV10": -0.03}}], "notes": ["HSE06-D3(BJ)'s values are less sure, since the program warned of the surface before the step, the path's end and the surface after the step (dispersion reference change)."], "states": {"about": "All of these are r²SCAN+rVV10's, unless a key names another method. An atom's number is its place in the cell, and a bonded neighbour is any atom within about 1.3 times the sum of the covalent radii, which at a saddle can be a mere contact. Energies count from the surface before the step, with any arriving gas far away. Stiff vibrations are the harmonic ones above 1300 cm⁻¹, of the atoms around the reacting bonds alone. Bader's charges are left out where their basins were doubtful, and on a slab with covalent bonds between like atoms, where their signs can mislead. Löwdin's are on another scale, and are too positive by the electrons that their orbitals miss, as their mean shows. Atoms' moments are Hirshfeld's. A slab's gap and edges are those of the whole thin slab at its k-points, surface states and underside included, so they aren't the material's own. Those points omit Γ, so they can overstate even the slab's gap, and serve only to compare states. Where a molecule has no bound empty level, its LUMO is a state of its box. The dipole is the whole cell's, and is positive where its positive end is on top.", "in_order": [{"state": "the surface before the step", "is": "a minimum", "energy_eV": 0.0, "lengths_Å": {"Br270–H269": 3.81, "Ge4–H269": 1.54, "Ge4–Br270": 3.89, "Si3–Br270": 2.25}, "stiff_vibrations_per_cm": [2063], "bonded_neighbours_Å": {"Si3": "Br270 2.25, Si27 2.42, Si31 2.46, Ge4 2.47", "Ge4": "H269 1.54, Si28 2.46, Si3 2.47, Si32 2.49", "H269": "Ge4 1.54", "Br270": "Si3 2.25"}, "loewdin_charges_e": {"Si3": 0.32, "Ge4": 0.04, "H269": 0.0, "Br270": -0.18, "mean of all atoms": 0.04}, "moments_muB": {"cell": 0.0, "Si7": 0.19, "Si8": -0.19}, "gap_eV": {"r²SCAN+rVV10": 0.39, "HSE06-D3(BJ)": 0.66}, "band_edges_from_the_vacuum_eV": {"r²SCAN+rVV10": {"highest_filled": -5.07, "lowest_empty": -4.68}, "HSE06-D3(BJ)": {"highest_filled": -5.17, "lowest_empty": -4.51}}, "dipole_e_Å": -0.44}, {"state": "the path's start", "is": "a minimum", "energy_eV": 0.0, "lengths_Å": {"Br270–H269": 3.8, "Ge4–H269": 1.54, "Ge4–Br270": 3.89, "Si3–Br270": 2.25}}, {"state": "the path's end", "is": "a minimum", "energy_eV": 2.38, "lengths_Å": {"Br270–H269": 1.42, "Ge4–H269": 4.16, "Ge4–Br270": 4.17, "Si3–Br270": 2.87}, "stiff_vibrations_per_cm": [2582], "bonded_neighbours_Å": {"Si3": "Si27 2.39, Si31 2.48, Ge4 2.45, Br270 2.87", "Ge4": "Si3 2.45, Si32 2.55, Si28 2.55", "H269": "Br270 1.42", "Br270": "H269 1.42, Si3 2.87"}, "loewdin_charges_e": {"Si3": 0.21, "Ge4": -0.17, "H269": 0.23, "Br270": 0.05, "mean of all atoms": 0.04}, "moments_muB": {"cell": 0.0, "Si24": 0.26, "Si23": -0.23, "Si21": -0.15}, "gap_eV": {"r²SCAN+rVV10": 0.31, "HSE06-D3(BJ)": 0.6}, "dipole_e_Å": 0.05}, {"state": "the surface after the step", "is": "a minimum", "bonded_neighbours_Å": {"Si3": "Si27 2.34, Si31 2.45, Si59 2.80, Ge4 2.44", "Ge4": "Si3 2.44, Si28 2.55, Si32 2.57"}, "loewdin_charges_e": {"Si3": 0.21, "Ge4": -0.13, "mean of all atoms": 0.04}, "gap_eV": {"r²SCAN+rVV10": 0.38, "HSE06-D3(BJ)": 0.64}, "band_edges_from_the_vacuum_eV": {"r²SCAN+rVV10": {"highest_filled": -5.03, "lowest_empty": -4.66}, "HSE06-D3(BJ)": {"highest_filled": -5.12, "lowest_empty": -4.48}}, "dipole_e_Å": -0.37, "other_bonds_since_the_reactants": "Si1–Si57, Si3–Si59, Si9–Si69 and Si11–Si71 formed, and Si2–Si57, Si10–Si69 and Si12–Si71 parted"}, {"state": "the leaving gas", "is": "a molecule of HBr", "lengths_Å": {"Br270–H269": 1.42}, "stiff_vibrations_per_cm": [2636], "bonded_neighbours_Å": {"H269": "Br270 1.42", "Br270": "H269 1.42"}, "loewdin_charges_e": {"H269": 0.22, "Br270": -0.14, "mean of all atoms": 0.04}, "homo_lumo_gap_eV": {"r²SCAN+rVV10": 6.8, "HSE06-D3(BJ)": 7.32}}]}, "structures": {"about": "Positions in Å of the reacting groups and the atoms that hold them, with the vacuum along +z. The slab is periodic in its plane, so two bonded atoms may be printed a cell apart. The minima and saddles are r²SCAN+rVV10's.", "the path's start": "Si3 8.37 15.01 14.91; Ge4 10.84 14.97 14.96; Si27 7.74 13.13 13.53; Si28 11.45 13.02 13.59; Si31 7.79 17.13 13.80; Si32 11.43 17.10 13.83; H269 11.29 15.01 16.43; Br270 7.52 15.03 16.99", "the path's end": "Si3 8.63 15.01 14.59; Ge4 10.98 14.95 15.28; Si27 7.71 13.06 13.54; Si28 11.46 13.07 13.63; Si31 7.80 17.19 13.77; Si32 11.43 17.01 13.86; H269 7.68 14.05 17.64; Br270 7.23 15.28 17.08"}, "notes_on_the_results": {"doubts": ["Each slab's structure was made without spin, and wasn't made again where a single point found a lower state, to keep the steps buckled. ", "By the surface after the step, Si1–Si57, Si9–Si69 and Si11–Si71 formed, and Si2–Si57, Si10–Si69 and Si12–Si71 parted too. The equation doesn't show that, and the energies include it.", "The single point of the surface before the step has a force of 0.13 eV/Å, where the run that made its structure had 0.02. That run had no spin, and the single point has moments.", "The single point of the path's start has a force of 0.11 eV/Å, where the run that made its structure had 0.02. That run had no spin, and the single point has moments.", "The single point of the path's end has a force of 0.23 eV/Å, where the run that made its structure had 0.03. That run had no spin, and the single point has moments."]}, "run_times": ["relaxations with the learned potential PET-MAD and D3(BJ) (270 atoms): 122 s on 8 vCPUs (AMD EPYC).", "r²SCAN+rVV10 relaxation in our DFT code, with the learned potential PET-MAD choosing the steps, 5 runs (268 to 270 atoms): 369 to 837 s each on 16 vCPUs (AMD EPYC, Intel Xeon).", "a run of our DFT code that needed more memory, 9 runs (268 to 270 atoms): 267 to 1,001 s each on 16 vCPUs (AMD EPYC, AMD EPYC 9755, Intel Xeon).", "r²SCAN+rVV10 single point in our DFT code, with a search for lower electronic states, 7 runs (268 to 270 atoms): 780 to 6,510 s each on 32 vCPUs (AMD EPYC, Intel Xeon).", "search for the step's paths with the learned potential PET-MAD and D3(BJ) (270 atoms): 8,047 s on 16 vCPUs (AMD EPYC).", "r²SCAN+rVV10 search for saddles and their ends in our DFT code, with the learned potential PET-MAD choosing the steps (270 atoms): 24,791 s on 16 vCPUs (Intel Xeon).", "r²SCAN+rVV10 relaxation of a molecule in our DFT code, with the learned potential PET-MAD choosing the steps (2 atoms): 22 s on 8 vCPUs (Intel Xeon).", "r²SCAN+rVV10 single point of a molecule in our DFT code, with a search for lower electronic states (2 atoms): 14 s on 8 vCPUs (AMD EPYC).", "rev-vdW-DF2 single point of a molecule in our DFT code, with a search for lower electronic states (2 atoms): 20 s on 8 vCPUs (AMD EPYC).", "RPBE single point of a molecule in our DFT code, with a search for lower electronic states (2 atoms): 8 s on 8 vCPUs (Intel Xeon).", "HSE06-D3(BJ) single point of a molecule in our DFT code, with a search for lower electronic states (2 atoms): 15 s on 8 vCPUs (Intel Xeon).", "rev-vdW-DF2 single point in our DFT code, with a search for lower electronic states (270 atoms): 282 s on 32 vCPUs (AMD EPYC).", "RPBE single point in our DFT code, with a search for lower electronic states (270 atoms): 1,031 s on 16 vCPUs (Intel Xeon).", "HSE06-D3(BJ) single point in our DFT code, with a search for lower electronic states (270 atoms): 151 s on one H100.", "rev-vdW-DF2 single points on 2 structures in our DFT code, with a search for lower electronic states (270 atoms): 475 s on 32 vCPUs (AMD EPYC).", "RPBE single points on 2 structures in our DFT code, with a search for lower electronic states (270 atoms): 2,737 s on 16 vCPUs (Intel Xeon).", "HSE06-D3(BJ) single points on 2 structures in our DFT code, with a search for lower electronic states (270 atoms): 169 s on one H100.", "r²SCAN+rVV10 force constants by finite differences in our DFT code, 3 runs (268 to 270 atoms): 1,446 to 3,062 s each on 16 vCPUs (AMD EPYC, Intel Xeon, Intel Xeon 6975P-C).", "r²SCAN+rVV10 force constants by finite differences in our DFT code (2 atoms): 31 s on 8 vCPUs (Intel Xeon)."]}